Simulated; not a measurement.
{"material": "amorphous Si₇₉Ca₂₁ oxynitride with 18% N", "nominal_atomic_percent": {"Ca": 7.95, "N": 11.19, "O": 50.97, "Si": 29.9}, "how_its_cells_were_made": "The learned potential PET-MAD-S 1.6 cooled 6 melts of about 101 atoms (starting temperature 3900 to 4100 K) at 85 to 91 K/ps, with its pressure corrected to DFT's, to 45% of their starting temperature, and then to 300 K in a few ps. VASP, in r²SCAN+rVV10 without spin, then relaxed each glass's atoms and volume at 0 K. Springs kept the hot anions from pairing. So fast a quench leaves more disorder than a real glass has, and the composition may really crystallise or unmix.", "cell": "Number 3 of 6. One cell's values scatter about the glass's.", "atoms_in_the_cell": {"Ca": 8, "N": 12, "O": 52, "Si": 31}, "structure": {"method": "A learned potential's quench, last relaxed in r²SCAN+rVV10 by our DFT code.", "cubic_cell_side_angstrom": 11.139, "positions_angstrom": {"Ca": [[5.03, 9.84, 6.66], [8.47, 8.65, 9.17], [5.93, 0.91, 3.8], [10.26, 5.77, 3.27], [8.05, 2.65, 9.91], [2.51, 5.86, 1.17], [7.97, 5.48, 6.94], [2.8, 4.58, 5.68]], "N": [[6.01, 2.44, 0.34], [11.1, 5.98, 8.96], [3.38, 6.27, 10.18], [5.81, 0.9, 6.42], [2.68, 8.54, 3.21], [0.71, 10.6, 4.26], [5.15, 5.43, 0.91], [0.56, 1.24, 0.35], [0.01, 5.61, 0.68], [6.29, 6.66, 9.83], [1.67, 8.01, 8.67], [5.18, 8.45, 1.83]], "O": [[9.39, 9.5, 1.35], [9.93, 3.1, 0.71], [10.38, 1.26, 2.72], [1.83, 1.45, 2.77], [2.35, 5.98, 7.55], [5.11, 4.25, 9.41], [0.67, 4.73, 4.71], [6.12, 6.41, 3.33], [7.15, 9.85, 0.19], [9.01, 3.87, 3.21], [4.95, 9.84, 4.3], [10.99, 8.09, 11.01], [10.37, 0.46, 6.37], [0.38, 3.81, 7.2], [9.59, 10.15, 8.39], [6.79, 3.19, 7.6], [4.28, 4.93, 4.22], [0.93, 9.95, 1.59], [9.15, 6.62, 4.96], [4.89, 11.04, 0.85], [0.79, 10.43, 9.6], [6.5, 9.04, 8.22], [0.42, 3.63, 9.89], [4.94, 8.94, 10.35], [7.73, 2.11, 5.14], [5.71, 5.55, 7.16], [9.19, 4.11, 8.66], [4.59, 1.07, 9.58], [9.44, 3.83, 5.77], [7.01, 4.53, 4.94], [1.13, 9.92, 6.92], [10.47, 1.39, 8.98], [7.48, 4.59, 0.17], [0.05, 8.09, 2.73], [4.33, 7.76, 8.11], [4.08, 2.04, 4.66], [6.2, 3.79, 2.69], [0.21, 7.09, 6.39], [3.14, 10.24, 8.61], [8.94, 7.44, 7.41], [7.41, 10.98, 2.58], [0.4, 2.19, 4.93], [8.91, 0.74, 0.52], [7.37, 7.03, 1.14], [10.05, 9.11, 5.56], [2.02, 1.51, 9.23], [1.47, 3.57, 1.21], [8.99, 6.63, 10.35], [4.27, 3.27, 7.03], [3.3, 0.96, 7.05], [3.32, 1.87, 0.62], [8.26, 1.25, 7.73]], "Si": [[7.15, 1.83, 6.69], [10.64, 6.55, 10.53], [10.19, 1.53, 1.15], [0.87, 6.78, 7.79], [11.06, 3.63, 5.6], [1.61, 9.64, 8.45], [4.24, 8.98, 3.19], [9.78, 7.59, 6.06], [5.89, 6.86, 1.81], [5.43, 4.15, 7.79], [3.31, 0.73, 8.65], [8.17, 10.58, 1.29], [4.77, 1.38, 0.06], [7.56, 6.18, 10.9], [3.04, 6.98, 8.72], [4.39, 1.81, 6.18], [5.59, 8.1, 9.11], [0.55, 1.11, 3.72], [11.13, 10.28, 5.81], [1.87, 1.95, 1.24], [5.56, 9.6, 0.54], [9.68, 0.46, 7.85], [0.13, 3.99, 0.32], [10.86, 8.89, 1.28], [10.77, 4.3, 8.61], [5.8, 4.89, 3.88], [8.32, 3.56, 4.57], [4.91, 5.62, 10.3], [1.22, 9.33, 3.12], [6.17, 3.92, 1.07], [0.65, 0.89, 9.83]]}}, "density": {"method": "The volume that VASP's r²SCAN+rVV10 gave after the learned potential's quench.", "known_error": "It was 4% from the measured density (root mean square) in 45 oxide glasses and dense films.", "g_per_cm3": 2.63}, "thermal_conductivity": {"method": "Calculated by the harmonic theory of Allen and Feldman, in r²SCAN+rVV10 without spin, by our plane-wave PAW DFT code. That relaxed the cell's atoms again at its volume, to 0.003 eV/Å, and found its force constants by perturbation theory, at 500 eV and Γ. They were interpolated to 4×4×4 wavevectors, with the long-ranged forces of the Born charges. A mode's diffusivity sums its couplings to the others by the heat flux, and we gave that sum's delta function a Gaussian's standard deviation of 1.4 meV, which is four spacings of the lower half of the modes. The modes have Bose–Einstein statistics, and the structure is frozen at every temperature. Anharmonicity, the long free paths of sound waves, any electrons' heat and a film's interfaces are left out.", "known_error": "It usually reads low, and it failed its check on films. For about 55 bulk oxide glasses at room temperature, it gave a median 0.8 of the measured value, and 0.65 to 1.1 for eight in ten. About a quarter of those were measured as diffusivities, which we multiplied by our own heat capacities. For 19 oxide and nitride films the median was 0.8 too, but that range was 0.5 to 1.6, and it predicted the changes between one laboratory's films no better than assuming none. In–Zn and In–Ga–Zn oxides read 0.45 to 0.75, and no oxide of Hf or Zr could be checked. Other temperatures are nearly unchecked, and the cold values can be much lower still, as Si₃N₄'s was at 100 K.", "at_300_k_w_per_m_k": 0.857, "along_x_y_and_z_at_300_k_w_per_m_k": [0.862, 0.903, 0.804], "by_temperature_w_per_m_k": {"100 K": 0.419, "150 K": 0.589, "200 K": 0.707, "250 K": 0.792, "300 K": 0.857, "400 K": 0.945, "500 K": 1.0, "600 K": 1.04}}, "dielectric_response": {"method": "Perturbation theory in r²SCAN+rVV10 by our DFT code, on a shifted 2×2×2 mesh, with the ions' part from the harmonic modes at Γ. One soft mode can dominate that part in a cell.", "known_error": "These weren't themselves checked against measurements. In 356 oxide cells both constants were a median 2% above those of a method in VASP, whose static constant erred by about 25% against measured oxides. That one was 1.6 to 1.8 times too high for five of nine films with much La or Zr, and only 0.4 to 0.6 of the four highest measured constants, those of Nb₂O₅, SrTa₂O₆, LaLuO₃ and a bismuth borate.", "electronic_dielectric_constant": 2.69, "static_dielectric_constant": 7.03, "mean_born_charges_e": {"Ca": 2.41, "N": -2.08, "O": -1.74, "Si": 3.1}}, "run_times": ["r²SCAN+rVV10 relaxation, perturbation theory with a field and Allen–Feldman sums in our DFT code (103 atoms): 456 s on 16 vCPUs (AMD EPYC)."]}